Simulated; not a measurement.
{"formula": "Rb2RhAgH6", "space_group": "P-3m1", "property": "Bader charges", "method": {"name": "r²SCAN, with Bader's analysis of the density", "program": "our DFT code", "known_error": "In our tests on over 100 crystals, our DFT code's and VASP's mean charges of an element differed by 0.01 e in the median, and by about 0.3 e at most, in perchlorates, where our DFT code's match a calculation with all the electrons."}, "notes": ["A Bader charge is not an oxidation state: in a salt it's usually smaller, and in an alloy it also counts how the atoms share the space.", "Our own script averages the atoms' charges, and gives any maximum of the density on a bond between two like atoms of a non-metal or metalloid to those atoms.", "The remaining notes are on the crystal's structure and ground state.", "The gap in r²SCAN is typically 20 to 30% too narrow, by our tests."], "structure": {"cell": {"a": 5.972, "c": 5.306}, "sites": [["Rb", "2d", "1/3", "2/3", 0.2329], ["Rh", "1a", 0, 0, 0], ["Ag", "1b", 0, 0, 0.5], ["H", "6i", 0.133, 0.867, 0.8205]], "relaxed_in": "r²SCAN", "starting_structure": "a calculated one, made by putting other elements into a structure from the Materials Project or the Crystallography Open Database and relaxing it with the learned potential PET-OMat"}, "values": {"mean_charges_e": {"Rb": 0.82, "Rh": 0.15, "Ag": 0.22, "H": -0.34}, "mean_basin_volumes_Å3": {"Rb": 30.1, "Rh": 16.8, "Ag": 24.7, "H": 10.3}}, "ground_state": {"method": "r²SCAN", "program": "our DFT code", "energy_above_hull_meV_per_atom": 7, "magnetic_order": "none"}, "run_times": {"this_property": ["Our DFT code, r²SCAN single point with Bader charges (10 atoms, 336 k-points): 18 s on 4 vCPUs (Intel Xeon)."]}}